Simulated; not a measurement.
{"formula": "ErSb", "space_group": "Pm-3m", "property": "optical response and colour of a metal", "method": {"name": "r²SCAN+rVV10", "program": "our DFT code", "known_error": "In our tests on 21 metals, its reflectance near 633 nm missed the measured one by 4 percentage points in the median, but by 19 to 28 in copper, TiN and AuAl₂, and in an earlier test by 38 in VN."}, "notes": ["The spectrum is that of independent particles, without local fields or spin–orbit coupling. The free electrons' damping isn't calculated, but taken as 0.1 eV. The transitions between bands are smeared by 0.1 eV, and their lifetimes, which would smooth peaks and dips, are left out.", "A reflectance is a flat surface's at normal incidence, and the colour is that of its mirror reflection in daylight. They and ε are means over polarisations. The film is free-standing and has that mean ε, and the sunlight is AM1.5G. The sphere is far smaller than the wavelength, and a value for a range is a mean over photon energy. The dip is the lowest clear local minimum from 390 to 750 nm, and its place is only rough.", "The 4f electrons of Er are held in the core, so every transition from or to them is missing.", "The lowest plasmon is taken as the first energy at which ε₁ rises through zero with an ε₂ under 2, or under 5 if that zero is sharp. The strongest peak of energy loss can lie far higher. Over 8 eV ε₁ often grazes zero, so the plasmon can be many eV wide, and another zero could have counted. Its energy hasn't been tested against measurement.", "The remaining notes are on the crystal's structure and ground state.", "Er is calculated as trivalent, with its 4f electrons held in the core, so their moment and levels are left out. Its PAW file is pslibrary's, regenerated with an added f projector that was set by agreement with VASP.", "The ground state's values with spin–orbit coupling are our DFT code's without it, plus the changes that VASP finds in r²SCAN, since our DFT code can't add it with our PAW files that hold 4f electrons in the core."], "structure": {"cell": {"a": 3.739}, "sites": [["Er", "1a", 0, 0, 0], ["Sb", "1b", 0.5, 0.5, 0.5]], "relaxed_in": "r²SCAN+rVV10", "starting_structure": "a calculated one from the Open Quantum Materials Database"}, "values": {"unscreened_plasma_energy_of_free_electrons_eV": 4.27, "lowest_plasmon_eV": 15.58, "interband_onset_eV": null, "reflectance_percent": {"450 nm": 42, "550 nm": 37, "633 nm": 25, "650 nm": 25}, "permittivity_at_633_nm": {"ε1": 4.1, "ε2": 5.4}, "dip_in_reflectance": {"wavelength_nm": 640, "reflectance_percent": 25}, "interband_ε2": {"0.5 eV": 90, "0.75 eV": 41, "1 eV": 18, "1.25 eV": 9.2, "1.5 eV": 6.5, "2 eV": 5.3, "3 eV": 14, "5 eV": 7.6}, "colour_CIELAB": {"L*": 66, "a*": -9, "b*": -9, "C*": 13}, "sunlight_absorbed_by_an_opaque_piece_percent": 46, "daylight_through_a_10_nm_film_percent": 42, "absorption_of_a_small_sphere_in_water_um2_per_um3": {"400 to 700 nm": 13, "700 to 1350 nm": 13}, "mean_interband_ε2_from_800_to_2500_nm": 27}, "ground_state": {"method": "r²SCAN+rVV10", "program": "our DFT code", "energy_above_hull_meV_per_atom": 439, "magnetic_order_without_4f_moments": "none"}, "notes_on_the_results": {"notes": ["The mean ε₁ first rises through zero at 1.77 eV, but with an ε₂ of 5.5 that is too damped to count as a plasmon. The lowest zero that is sharp, or has little loss, is the plasmon at 15.58 eV.", "Up to 8 eV, the mean ε₂ of the transitions between bands has a local peak of 17 at 3.6 eV. It is already over 1 at 0.3 eV, the lowest energy that is looked at, so no onset is given. A clear window, in which it stays under 1 just above the plasmon, is looked for only where the plasmon lies under 5 eV.", "Between 0.5 and 5 eV, a small sphere of it in water absorbs with its most prominent peak at 1.67 eV, where its cross-section for each volume is 29 μm² per μm³ and ε is −2.3 + 6.0i. By 5 eV that cross-section has risen further, to 69. The sphere's plasmon needs ε₁ near −3.5 and a small ε₂.", "The remaining notes are on the crystal's structure and ground state.", "The crystal lies 439 meV per atom above another structure of this formula, a measured one (COD 9008629) in space group Fm-3m."]}, "run_times": {"this_property": ["Our DFT code, r²SCAN+rVV10 single point with independent-particle optics (2 atoms, 1,024 k-points, 35 bands, k·p interpolation between the k-points): 24 s on 4 vCPUs (Intel Xeon)."]}}